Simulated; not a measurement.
{"formula": "Lu3AlC", "space_group": "Pm-3m", "property": "Bader charges", "method": {"name": "r²SCAN, with Bader's analysis of the density", "program": "our DFT code", "known_error": "In our tests on over 100 crystals, our DFT code's and VASP's mean charges of an element differed by 0.01 e in the median, and by about 0.3 e at most, in perchlorates, where our DFT code's match a calculation with all the electrons."}, "notes": ["A Bader charge is not an oxidation state: in a salt it's usually smaller, and in an alloy it also counts how the atoms share the space.", "Our own script averages the atoms' charges, and gives any maximum of the density on a bond between two like atoms of a non-metal or metalloid to those atoms.", "Electrons between the atoms, as in an electride, count as an atom's unless the density has a maximum there."], "values": {"mean_charges_e": {"Lu": 1.49, "Al": -2.13, "C": -2.34}, "mean_basin_volumes_Å3": {"Lu": 16.5, "Al": 38.3, "C": 17.1}}, "structure": {"cell": {"a": 4.717}, "sites": [["Lu", "3c", 0, 0.5, 0.5], ["Al", "1a", 0, 0, 0], ["C", "1b", 0.5, 0.5, 0.5]], "relaxed_in": "r²SCAN", "starting_structure": "a calculated one from the Materials Project"}, "ground_state": {"method": "r²SCAN", "program": "our DFT code", "energy_above_hull_meV_per_atom": 0, "magnetic_order": "none"}, "run_times": {"this_property": ["Our DFT code, r²SCAN single point with Bader charges (5 atoms, 864 k-points): 13 s on 4 vCPUs (Intel Xeon)."]}}